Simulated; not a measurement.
{"step": "CHCNC* → CHC* + CN*", "face": "IrAl(110)", "about": "Part of a network of reactions for the thermal atomic layer deposition of IrAl on itself. The slab was cut from the crystal at rev-vdW-DF2's lattice (a = 3.006 Å), and is 6.5 Å thick, with its lowest 50% of atoms held and Al and Ir outermost. In rev-vdW-DF2 it had the lowest surface energy, by only 1 to 3%, of 8 endings of 5 low-index faces that aren't polar, each in its smallest cell, at chemical potentials midway between those of the film's equilibria with its two neighbouring solids. In rev-vdW-DF2's tests of this slab with Cl, CO and an adatom, a finer k-mesh than the energies' moved an energy of adsorption by up to 0.04 eV (2.2%), a wider cell (where the site was the same) by 0.02 eV (1.0%), and more held layers by 0.08 eV (4.1%), where the percentages are of those energies' mean size.", "method": "Plane-wave PAW DFT in our DFT code. rev-vdW-DF2 made the structures and vibrations, from starts that learned potentials proposed, and r²SCAN+rVV10, optB88-vdW and RPBE are single points on those structures. optB88-vdW is close kin to rev-vdW-DF2, so their agreement shows little, and RPBE has no dispersion, so it binds large fragments too weakly. A star marks what is adsorbed. Each fragment is alone in its cell on a clean face, where a film that grows is crowded and rough. Energies are electronic, with no zero-point energy unless they say so. The slab is Al32Ir32, with its lowest 32 atoms held, in a cell of 1.02 nm² by 22.5 Å, with a dipole correction. Its k-mesh is 2×2 shifted for structures and 3×3 for energies, which are extrapolated from a Gaussian smearing of 0.2 eV. Each energy had a search for lower electronic states. rev-vdW-DF2's also tested for a magnet, and the other methods have spin only where it found one. Wavenumbers are with the slab held still, so by the reduced mass the stretch of a bond to one of its atoms is too low, by up to about half where that atom is much the lighter. Reactants and products are each at their lowest found, and apart, from runs that aren't among those timed here. Atoms count as bonded within 1.22 times the sum of their covalent radii plus 0.1 Å, and hollows of different stacking aren't told apart.", "search": "The learned potential PET-MAD began 18 scans and 40 guesses with the bonds half made, and refined the lowest, which it also tried at 24 other places. Another learned potential climbed from 32 copies of the lowest tops. DFT tried 3 of the lowest paths, and a lower one may exist. Moves between sites and conformers are taken to be faster than the step. One calculator jumped between all these structures, which is the likely cause of any warning on its trajectory's energy.", "known_errors": ["Against 15 barriers of small molecules on Ru, Rh, Ir and NiAl, derived from measurements (three are those of functionals that match molecular beams, one of them RPBE), the mean absolute error was 0.41 eV (46% of the mean size) in rev-vdW-DF2, 0.50 (55%) in r²SCAN+rVV10, 0.35 (39%) in optB88-vdW and 0.16 (18%) in RPBE. On average rev-vdW-DF2 put the 7 from the gas 0.56 eV (77%) too low, the 5 splittings on the surface 0.29 eV (31%) too low and the 3 recombinations 0.28 eV (22%) too high. In rev-vdW-DF2, 29 differences between them of over 0.2 eV (0.87 on average) were 58% off, and 86% had the right sign. So rev-vdW-DF2 missed our pass mark (0.2 eV and 25%, with differences under 50% off and 85% right in sign). RPBE met it. Trends between faces are barely tested. No measured case had a halogen, a precursor or a large ligand, or was on Mo or a silicide.", "A random 162 steps were searched again on PET-MAD alone, about three times as hard and from another seed. In rev-vdW-DF2 its top was over 0.1 eV lower (about 14% of a typical barrier) in 24, and that much higher in 11. Only 10 of the lower ones were converged saddles that lead to the products, and those were at most 0.5 eV lower.", "As a test of the program alone, VASP made r²SCAN+rVV10 single points on the same structures for 1099 steps of smaller fragments without spin. Its barriers differed from our DFT code's by a mean 0.004 eV (0.6% of their mean size), and by at most 0.03."], "outcome": "The top is a saddle that was converged on DFT's forces, with a negative curvature along its mode. DFT relaxations from its two sides gave the structures before and after it. Those could stop at 0.05 eV/Å, so either may be a shelf and no true minimum.", "top_above_the_reactants_eV": {"rev-vdW-DF2": 0.3, "r²SCAN+rVV10": 0.29, "optB88-vdW": 0.25, "RPBE": 0.26, "range": "0.05 eV, 18% of their mean size (0.05 eV without RPBE)"}, "reaction_energy_eV": {"rev-vdW-DF2": -0.33, "r²SCAN+rVV10": -0.44, "optB88-vdW": -0.42, "RPBE": -0.39, "range": "0.11 eV, 28% of their mean size (0.11 eV without RPBE)", "signs": "agree"}, "rates": {"about": "By transition-state theory, at kT/h over the highest in free energy of the top and the two sides, with no tunnelling, diffusion or count of equivalent paths. Where two fragments meet, a constant is per site, and is to be multiplied by both coverages. The adsorbate's atoms vibrate harmonically on a rigid slab, with imaginary modes and those under 50 cm⁻¹ raised to that, which understates the entropy of what is loosely bound.", "°C": [200, 300, 400], "forward": {"rev-vdW-DF2_zero_point_change_to_the_top_eV": -0.05, "rev-vdW-DF2_prefactor_over_the_top_at_300_°C_per_s": "1.7e+13", "log10_rate_constant_per_s": {"rev-vdW-DF2": [10.6, 11.1, 11.5], "r²SCAN+rVV10": [10.6, 11.2, 11.5], "optB88-vdW": [11.1, 11.5, 11.9], "RPBE": [11.0, 11.5, 11.8], "range": [0.5, 0.4, 0.4], "range_without_RPBE": [0.5, 0.4, 0.4]}}, "backward": {"rev-vdW-DF2_zero_point_change_to_the_top_eV": 0.0, "rev-vdW-DF2_prefactor_over_the_top_at_300_°C_per_s": "3.5e+12", "log10_rate_constant_per_s": {"rev-vdW-DF2": [5.9, 7.1, 7.9], "r²SCAN+rVV10": [4.8, 6.1, 7.1], "optB88-vdW": [5.5, 6.8, 7.6], "RPBE": [5.7, 6.9, 7.7], "range": [1.1, 1.0, 0.8], "range_without_RPBE": [1.1, 1.0, 0.8]}}}, "in_rev-vdW-DF2": {"apart": {"CHCNC*": "C to 1 Al and 1 Ir (×3)", "CHC*": "C to 2 Al and 1 Ir (×2)", "CN*": "C to 1 Al and 1 Ir; N to 1 Al"}, "along_the_path": {"before": {"eV_against_the_top_on_the_structures_mesh": -0.29, "parting_N2–C3_Å": 1.48, "bonded": "C to 1 Al and 1 Ir (×3)"}, "top": {"eV_against_the_top_on_the_structures_mesh": 0.0, "parting_N2–C3_Å": 1.94, "bonded": "C to 1 Al and 1 Ir (×3)"}, "after": {"eV_against_the_top_on_the_structures_mesh": -0.64, "parting_N2–C3_Å": 3.21, "bonded": "C to 1 Al and 1 Ir (×2); N to 1 Al; C to 1 Al and 2 Ir"}}, "at_the_top": {"bonds_to_the_slab_Å": {"C1–Ir(s)": [1.95], "C1–Al(s)": [2.51], "C3–Ir(s)": [2.0], "C3–Al(s)": [2.17], "C4–Ir(s)": [2.15], "C4–Al(s)": [2.23]}, "own_bonds_Å": {"C1–N2": 1.2, "C3–C4": 1.35, "C4–H5": 1.09}, "bader_charge_e": -1.28, "bader_charges_e": {"C1": 0.51, "N2": -1.14, "C3": -0.36, "C4": -0.38, "H5": 0.1}, "work_function_eV": {"clean": 5.22, "with_it": 5.31}, "d_band_centre_of_the_bonded_atoms_when_clean_eV": -1.69, "largest_move_of_a_slab_atom_Å": 0.24, "wavenumbers_cm-1": "365i 131 236 273 373 409 448 466 478 537 746 1017 1396 1834 3077", "structure_Å": "C1 0.00 0.00 1.54; N2 0.79 -0.49 2.30; C3 2.48 -0.57 1.35; C4 3.18 0.57 1.56; H5 3.09 1.26 2.40; Al(s) 0.08 -1.90 -0.10; Ir(s) -0.83 0.64 -0.11; Al(s) 1.79 0.80 -0.18; Ir(s) 2.76 -1.82 -0.17; Ir(s) 4.50 0.56 -0.14"}}, "run_times": ["a search for a fragment's poses with the learned potential PET-MAD (69 atoms): 215 s on 16 vCPUs (AMD EPYC).", "a search for a step's saddles with the learned potential PET-MAD (69 atoms): 640 s on 16 vCPUs (AMD EPYC).", "rev-vdW-DF2 search for a saddle and its ends in our DFT code, with the learned potential PET-MAD choosing the steps, 2 runs (69 atoms): 273 to 360 s each on 16 vCPUs (AMD EPYC, Intel Xeon).", "rev-vdW-DF2 relaxation of a slab in our DFT code (64 atoms): 18 s on 16 vCPUs (AMD EPYC).", "rev-vdW-DF2 single point on a slab in our DFT code, with a search for lower electronic states, 3 runs (64 to 69 atoms): 18 to 243 s each on 16 vCPUs (AMD EPYC).", "r²SCAN+rVV10 single point on a slab in our DFT code, with a search for lower electronic states, 2 runs (64 to 69 atoms): 67 to 379 s each on 16 vCPUs (AMD EPYC, Intel Xeon).", "optB88-vdW single point on a slab in our DFT code, with a search for lower electronic states, 2 runs (64 to 69 atoms): 24 to 53 s each on 16 vCPUs (AMD EPYC).", "RPBE single point on a slab in our DFT code, with a search for lower electronic states, 2 runs (64 to 69 atoms): 18 to 35 s each on 16 vCPUs (AMD EPYC, Intel Xeon).", "searches for saddles and their ends with a learned potential, and not DFT (69 atoms): 11 s on one shared H100.", "rev-vdW-DF2 force constants of an adsorbate by finite differences in our DFT code (69 atoms): 351 s on 16 vCPUs (Intel Xeon)."]}